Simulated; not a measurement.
{"material": "amorphous Si₄₄B₃₁C₂₀H₅ at 1.994 g/cm³", "family": "covalent amorphous films", "design": {"base": "Si", "second": "B", "second_percent": 31, "third": "H", "third_percent": 5, "fourth": "C", "fourth_percent": 20, "packing": 82}, "nominal_atomic_percent": {"B": 31.0, "C": 20.0, "H": 5.0, "Si": 44.0}, "method": "One cell of this glass, which learned potentials quenched from the melt and DFT then relaxed. One cell's values scatter about the glass's. Springs hindered gas molecules from forming while it was hot, and where there is Si they also hinder any O from bonding to C or H. The density is an input. So fast a quench leaves far more dangling bonds than a real film has, and the composition may really crystallise or unmix. VASP then calculated the cells in r²SCAN+rVV10 at one k-point, without spin. A cell counts as relaxed if no force is over 0.15 eV/Å. A learned potential proposes how the ions follow a strain or a field, and directions in which it slides are pinned. That can leave one cell's modulus a fifth too high. The moduli are Voigt's averages, an upper bound. Neighbours are counted within 0.4 Å of the sum of their covalent radii but not across four-membered rings, and their means are over the atoms other than hydrogen. The mean bond length averages each kind of bond's median, and leaves out bonds to hydrogen. The formation energy is from the elements' crystals and molecules, whose runs had their own cutoff and k-meshes, with no correction. The electrons' responses are plain r²SCAN's. The spectrum is of independent electrons on a finer mesh, with the empty bands raised by HSE06's shift. The index is at 633 nm, from ε∞ in a finite field, with that spectrum's dispersion. A defect's absorption can pull a cell's index below √ε∞.", "check_against_measurements": {"summary": "Against measurements on deposited films, at their measured densities, this method's mean error, and its root-mean-square error in a change, were: Young's modulus 15% high and 31% (9 cases, and 4 with no value); index 31% high and 76% (10 cases, and 7 with no value); dielectric constant κ 4% low and 23% (13 cases, and 1 with no value). Over amorphous materials of all sorts, they were 1% high and 2% for 50 bond lengths, and 1% high and 13% for 53 coordination numbers. The index did no better than predicting no change. No formation energy or thermal conductivity was compared.", "properties": {"Young's modulus": {"bar": "missed, with an error in a change of 31%, against a bar of 22% and 143% for predicting no change", "least_change_taken_as_resolved": "37%"}, "dielectric constant κ": {"bar": "missed, with an error in a change of 23%, against a bar of 15% and 40% for predicting no change", "least_change_taken_as_resolved": "27%"}, "mean bond length": {"bar": "missed, with an error in a change of 2.7% among films, against a bar of 2% and 22% for predicting no change", "least_change_taken_as_resolved": "4%"}, "mean coordination number": {"bar": "missed, with an error in a change of 13% (15% among films), against a bar of 10% and 69% for predicting no change", "least_change_taken_as_resolved": "17%"}}, "failed": {"refractive index": "an error in a change of 76%, against a bar of 3.5% and 18% for predicting no change"}}, "doubts": ["Its gap in r²SCAN is under 0.25 eV on the spectrum's finer mesh, and defect levels often inflate such a cell's ε∞, which here is 14.1."], "atoms_in_the_cell": {"B": 33, "C": 21, "H": 5, "Si": 46}, "density_g_per_cm3": 1.994, "youngs_modulus_gpa": 113.732, "mean_coordination": 4.09, "mean_bond_length_angstrom": 1.993, "formation_energy_ev_per_atom": 0.375, "pressure_gpa": -3.414, "bulk_modulus_gpa": 66.072, "shear_modulus_gpa": 46.876, "electronic_dielectric_constant": 14.134, "hse06_gap_between_levels_at_gamma_ev": 0.519, "failures": [], "structure_from_the_learned_potential": {"cubic_cell_side_angstrom": 11.665, "positions_angstrom": {"B": [[8.317, 0.923, 6.14], [3.916, 3.668, 2.593], [11.121, 2.981, 1.116], [3.6, 9.908, 0.003], [3.64, 5.9, 9.075], [6.479, 10.377, 0.757], [6.978, 9.114, 11.414], [2.363, 4.56, 9.085], [5.349, 10.185, 10.948], [3.578, 8.19, 0.379], [3.848, 9.379, 1.659], [5.507, 9.7, 2.146], [1.445, 10.286, 8.987], [11.449, 3.365, 11.111], [3.41, 2.102, 2.339], [9.479, 5.913, 8.016], [0.144, 0.027, 6.281], [6.821, 8.731, 1.442], [6.097, 10.811, 8.261], [5.111, 7.887, 1.502], [2.283, 1.487, 5.879], [2.248, 3.622, 7.652], [4.884, 7.482, 11.163], [9.185, 4.186, 5.959], [3.226, 8.693, 5.587], [6.481, 7.496, 0.269], [3.047, 7.222, 6.576], [0.613, 4.566, 2.721], [1.843, 6.285, 8.825], [6.168, 2.002, 0.359], [4.762, 10.787, 0.968], [4.131, 3.199, 4.283], [8.017, 7.233, 8.871]], "C": [[1.012, 9.34, 10.105], [10.682, 4.314, 10.205], [2.269, 8.429, 4.328], [4.432, 6.065, 10.452], [4.281, 8.87, 10.608], [6.636, 7.372, 8.686], [5.54, 11.259, 9.741], [2.42, 7.091, 0.327], [1.717, 2.421, 6.972], [3.088, 7.122, 8.134], [9.324, 6.744, 9.163], [1.154, 5.884, 2.842], [3.172, 1.962, 4.662], [2.757, 1.342, 3.483], [2.685, 5.988, 5.616], [1.118, 5.0, 8.056], [1.571, 0.035, 5.647], [4.483, 4.768, 1.687], [11.623, 3.259, 2.493], [2.86, 10.384, 8.335], [9.795, 4.847, 7.154]], "H": [[0.305, 4.471, 5.366], [1.249, 8.405, 4.743], [7.86, 9.257, 10.633], [9.788, 3.314, 5.387], [7.739, 8.497, 2.167]], "Si": [[5.052, 0.235, 6.693], [11.586, 11.364, 8.244], [5.894, 6.236, 4.779], [8.667, 0.802, 10.038], [6.687, 0.588, 4.897], [7.618, 0.536, 0.633], [7.507, 5.63, 0.227], [4.191, 4.806, 5.556], [1.256, 7.412, 10.481], [4.459, 1.118, 0.949], [10.887, 9.418, 10.749], [6.18, 2.812, 3.846], [6.164, 3.832, 1.242], [5.389, 8.425, 5.575], [10.915, 7.345, 0.129], [1.394, 4.913, 6.231], [11.279, 11.431, 0.208], [5.859, 8.814, 7.834], [3.878, 0.163, 9.08], [6.269, 1.342, 10.101], [3.749, 8.767, 8.776], [11.057, 4.183, 8.382], [9.622, 5.745, 10.719], [1.928, 3.583, 10.828], [11.616, 2.052, 7.444], [6.036, 10.079, 4.042], [9.599, 10.479, 9.043], [1.47, 0.026, 3.713], [11.204, 1.617, 3.349], [2.837, 1.369, 10.855], [2.516, 6.611, 3.868], [10.957, 1.456, 10.15], [10.279, 1.076, 5.555], [9.855, 1.128, 1.456], [6.204, 6.297, 10.105], [1.824, 10.793, 11.247], [7.346, 2.665, 6.598], [7.928, 11.446, 7.773], [5.472, 2.323, 8.053], [4.67, 6.35, 2.748], [3.383, 5.344, 0.185], [2.089, 9.388, 2.757], [7.454, 4.496, 5.033], [1.053, 7.303, 1.626], [2.961, 10.587, 6.43], [4.186, 4.263, 7.876]]}}, "structure_relaxed_by_dft": {"cubic_cell_side_angstrom": 11.665, "positions_angstrom": {"B": [[8.401, 0.872, 6.247], [3.918, 3.661, 2.493], [11.102, 3.013, 1.154], [3.578, 9.966, 0.062], [3.524, 6.081, 9.124], [6.457, 10.343, 0.731], [6.685, 8.969, 11.292], [2.389, 4.634, 8.998], [5.297, 10.254, 10.982], [3.617, 8.224, 0.394], [3.87, 9.378, 1.711], [5.543, 9.716, 2.16], [1.483, 10.378, 9.037], [11.439, 3.447, 11.2], [3.363, 2.114, 2.285], [9.304, 5.905, 8.061], [0.205, 0.093, 6.366], [6.812, 8.691, 1.411], [6.142, 10.77, 8.308], [5.089, 7.95, 1.605], [2.321, 1.554, 5.8], [2.475, 3.398, 7.901], [5.014, 7.555, 11.081], [9.183, 4.095, 5.999], [3.244, 8.67, 5.577], [6.402, 7.431, 0.349], [3.04, 7.17, 6.582], [0.614, 4.551, 2.742], [1.704, 6.418, 8.777], [6.188, 2.007, 0.373], [4.779, 10.812, 1.02], [4.138, 3.209, 4.245], [7.937, 7.131, 8.806]], "C": [[1.021, 9.401, 10.129], [10.694, 4.363, 10.243], [2.261, 8.352, 4.357], [4.432, 6.21, 10.397], [4.238, 8.944, 10.657], [6.571, 7.207, 8.471], [5.562, 11.278, 9.788], [2.453, 7.128, 0.333], [1.803, 2.602, 6.873], [3.01, 7.217, 8.137], [9.279, 6.791, 9.181], [1.177, 5.873, 2.835], [3.135, 2.015, 4.579], [2.676, 1.383, 3.406], [2.723, 5.871, 5.678], [1.04, 5.188, 8.049], [1.621, 0.099, 5.686], [4.515, 4.77, 1.594], [11.626, 3.237, 2.562], [2.893, 10.448, 8.366], [9.649, 4.791, 7.235]], "H": [[0.308, 4.452, 5.379], [1.229, 8.312, 4.764], [7.483, 9.026, 10.408], [9.864, 3.27, 5.442], [7.791, 8.519, 2.082]], "Si": [[5.118, 0.094, 6.728], [11.66, 11.54, 8.381], [5.965, 6.221, 4.718], [8.711, 0.756, 10.073], [6.783, 0.499, 5.006], [7.664, 0.489, 0.624], [7.305, 5.658, 11.479], [4.296, 4.814, 5.565], [1.249, 7.483, 10.512], [4.486, 1.129, 0.986], [10.885, 9.482, 10.791], [6.086, 2.681, 4.295], [6.057, 3.936, 0.775], [5.372, 8.386, 5.574], [10.911, 7.39, 0.173], [1.441, 4.701, 6.298], [11.278, 11.447, 0.309], [5.829, 8.789, 7.821], [3.932, 0.193, 9.105], [6.382, 1.328, 10.111], [3.747, 8.827, 8.793], [11.077, 4.255, 8.403], [9.605, 5.806, 10.738], [1.982, 3.612, 10.781], [0.023, 2.139, 7.456], [6.085, 10.029, 4.072], [9.685, 10.438, 9.012], [1.437, 0.033, 3.733], [11.161, 1.606, 3.421], [2.883, 1.406, 10.867], [2.533, 6.522, 3.915], [10.96, 1.485, 10.3], [10.325, 1.08, 5.616], [9.857, 1.209, 1.509], [5.924, 5.741, 9.408], [1.82, 10.878, 11.295], [7.316, 2.586, 6.555], [7.987, 11.372, 7.845], [5.472, 2.219, 8.099], [4.68, 6.33, 2.747], [3.391, 5.43, 0.116], [2.1, 9.394, 2.81], [7.534, 4.448, 4.861], [1.092, 7.334, 1.663], [3.007, 10.619, 6.434], [4.451, 4.322, 7.886]]}}, "run_times": ["melt and quenches on learned NEPs in LAMMPS, and an anneal on PET-MAD-S 1.6, 6 runs (102 to 106 atoms): 5,297 to 5,809 s each on 4 vCPUs (AMD EPYC).", "r²SCAN+rVV10 relaxation in VASP, 6 runs (102 to 106 atoms): 1,166 to 1,955 s each on 16 vCPUs (AMD EPYC, Intel Xeon).", "r²SCAN response to a field in VASP, 4 runs (105 to 106 atoms): 1,342 to 2,038 s each on 16 vCPUs (AMD EPYC, Intel Xeon).", "r²SCAN+rVV10 force constants in VASP, with no result: 565 s on 16 vCPUs (AMD EPYC).", "r²SCAN+rVV10 elastic constants in VASP, 6 runs (102 to 106 atoms): 1,312 to 3,798 s each on 16 vCPUs (AMD EPYC).", "HSE06 levels in VASP, 4 runs (105 to 106 atoms): 80 to 119 s each on 16 vCPUs (AMD EPYC).", "r²SCAN optical spectrum in VASP, 4 runs (105 to 106 atoms): 636 to 993 s each on 16 vCPUs (AMD EPYC).", "r²SCAN+rVV10 force constants in VASP, 3 runs (105 to 106 atoms): 749 to 950 s each on 16 vCPUs (AMD EPYC)."]}